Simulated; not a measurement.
{"formula": "LuCoH3", "space_group": "Cmcm", "property": "effective masses", "method": {"name": "r²SCAN without spin–orbit coupling or phonons, as the bare bands' conductivity masses, averaged over each edge's carriers at 300 K", "program": "The DFT code and BoltzTraP2 26.3.1", "known_error": "We have no test on magnets, whose masses depend strongly on the functional."}, "notes": ["A carrier's mass is the harmonic mean over directions.", "The distance to the next band is the least at one k-point, among the states within 0.1 eV of the edge.", "The masses are averaged over magnetic domains.", "The moments are held in their order, which a real crystal may have lost at 300 K. Another order, even of nearly the same energy, can halve or double a heavy mass.", "The remaining notes are on the crystal's structure and ground state.", "r²SCAN can choose the wrong magnetic order, or give one to a crystal that really has none.", "r²SCAN puts the magnetic metals Cr, Fe and Co too low in energy beside many of their compounds, so this crystal's energy above the hull may be too high."], "caution": "Some of these results are doubtful; see the notes after them.", "structure": {"cell": {"a": 3.604, "b": 10.802, "c": 4.428}, "sites": [["Lu", "4c", 0, 0.1301, 0.25], ["Co", "4c", 0, 0.4186, 0.25], ["H", "4c", 0, 0.9222, 0.25], ["H", "8f", 0, 0.3149, 0.0012]], "relaxed_in": "r²SCAN", "starting_structure": "a calculated one, made by putting other elements into a structure from the Materials Project or the Crystallography Open Database and relaxing it with the learned potential PET-OMat"}, "values": {"electron_mass_mₑ": 0.58, "electron_masses_by_direction_mₑ": {"along b": 0.45, "along a": 0.55, "along c": 0.88}, "electron_density_of_states_mass_mₑ": 1.0, "effective_density_of_conduction_states_at_300_K_per_cm3": 2.6e+19, "distance_to_the_next_conduction_band_of_its_spin_eV": 0.0, "hole_mass_mₑ": 1.9, "hole_masses_by_direction_mₑ": {"along a": 1.3, "along c": 2.3, "along b": 3.0}, "hole_density_of_states_mass_mₑ": 3.2, "effective_density_of_valence_states_at_300_K_per_cm3": 1.4e+20, "distance_to_the_next_valence_band_of_its_spin_eV": 0.18}, "ground_state": {"method": "r²SCAN", "program": "dft", "energy_above_hull_meV_per_atom": 15, "magnetic_order": "antiferromagnetic"}, "notes_on_the_results": {"notes": ["The gap of these bands, 0.25 eV, is well under HSE06's, 0.53, but HSE06 can overstate the gaps of such compounds, so either may be the nearer.", "The real crystal may be a metal, without these band edges.", "The magnetic cell is twice as large as the crystal's primitive cell. That folds the bands, so the next band can be the same one, brought from another wavevector.", "The remaining notes are on the crystal's structure and ground state.", "Calculated moments can open a gap as narrow as this crystal's in one that is really a metal, as r²SCAN's do in TaSe₂, though a real gap may also be wider."]}, "run_times": {"this_property": ["r²SCAN single point with band energies, 6 runs (20 atoms, 210 k-points, spin-polarised): from 10 s (bands at 93 k-points) to 63 s (bands at 284 k-points) on 16 vCPUs, summing to 3.1 min.", "BoltzTraP2, band interpolation and Boltzmann transport (20 atoms, 8 bands, 604 irreducible k-points): 8 s on 4 vCPUs (AMD EPYC).", "Together these used 50 vCPU-minutes."]}}